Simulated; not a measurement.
{"formula": "MgInGa14", "space_group": "Amm2", "property": "relaxed structure and formation energy", "method": {"name": "r²SCAN", "program": "dft", "known_error": "On alloys and other crystals with few anions or none in our tests, it missed measured formation enthalpies by 0.05 eV per atom and volumes by 1.5% on average. Its competing phases and elements may have used any of our builds. Put on one zero, their energies agreed within 0.13 meV per atom in nine of ten, but about one magnetic run in fifty ended in another state."}, "notes": ["The hull is built from a list of measured and predicted phases of these elements, in the same method. Most of those were relaxed by a learned potential and then loosely by DFT, which in a few left the potential's cell as it was.", "The states at the Fermi level are averaged over about 0.1 eV.", "A label such as Ga1 counts that element's sites, in the structure's order.", "The formation energy is relative to hcp Mg, tetragonal In and α-Ga.", "Our list of phases has no other structure of this formula, so none was compared."], "caution": "Some of these results are doubtful; see the notes after them.", "values": {"formation_energy_eV_per_atom": 0.096, "energy_above_hull_meV_per_atom": 126, "cohesive_energy_eV_per_atom": 2.64, "band_gap_eV": 0.0, "states_at_fermi_level_per_eV_per_atom": 0.39, "unenhanced_sommerfeld_coefficient_mJ_per_K2_per_mol_of_atoms": 0.93, "density_g_per_cm3": 6.14, "volume_Å3_per_atom": 18.86, "magnetic_order": "none", "dimensions_of_bonding": 3, "is_polar": true, "nearest_neighbours_Å": {"Ga–Ga": 2.66, "Mg–Ga": 2.86, "In–Ga": 2.9}, "neighbours": {"Mg": "12 Ga at 2.86 to 3.17 Å [distorted cuboctahedron]", "In": "10 Ga at 2.90 to 3.29 Å", "Ga1": "10 Ga at 2.81 to 3.09 Å", "Ga2": "8 Ga (2 at 2.66, 4 at 2.74 and 2 at 2.84 Å)", "Ga3": "7 Ga at 2.71 to 2.95 Å and 1 Mg at 2.86 Å", "Ga4": "8 Ga at 2.77 to 3.09 Å, 1 Mg at 3.01 Å and 1 In at 3.08 Å", "Ga5": "6 Ga (2 at 2.73, 2 at 2.80 and 2 at 2.89 Å), 2 In at 3.01 and 3.29 Å and 2 Mg at 3.12 and 3.17 Å", "Ga6": "8 Ga at 2.66 to 2.92 Å", "Ga7": "6 Ga at 2.74 to 2.95 Å, 1 In at 2.90 Å and 1 Mg at 3.07 Å"}, "shortest_distances_of_other_pairs_Å": {"Mg–In": 3.87}, "lowest_mixture_of_other_formulas": [{"formula": "Ga", "share_of_atoms": 0.719}, {"formula": "Mg2Ga5", "space_group": "I4/mmm", "share_of_atoms": 0.219, "formation_energy_eV_per_atom": -0.137, "structure_is_from": "the Materials Project"}, {"formula": "In", "share_of_atoms": 0.062}], "energy_above_that_mixture_meV_per_atom": 126}, "structure": {"cell": {"a": 7.87, "b": 7.706, "c": 9.95}, "sites": [["Mg", "2a", 0, 0, 0], ["In", "2a", 0, 0, 0.4689], ["Ga", "2b", 0.5, 0, -0.0086], ["Ga", "2b", 0.5, 0, 0.4344], ["Ga", "4c", 0.247, 0, 0.7886], ["Ga", "4c", 0.2489, 0, 0.23], ["Ga", "4d", 0, 0.2414, 0.7415], ["Ga", "4e", 0.5, 0.2642, 0.262], ["Ga", "8f", 0.2762, 0.2733, 0.0503]], "relaxed_in": "r²SCAN", "before_relaxation": {"source": "a calculated one from the Alexandria database", "space_group": "Amm2", "cell": {"a": 8.16, "b": 8.257, "c": 9.179}, "sites": [["Mg", "2a", 0, 0, 0], ["In", "2a", 0, 0, 0.4943], ["Ga", "2b", 0.5, 0, 0.0002], ["Ga", "2b", 0.5, 0, 0.5111], ["Ga", "4c", 0.2536, 0, 0.7596], ["Ga", "4c", 0.2592, 0, 0.2485], ["Ga", "4d", 0, 0.2493, 0.7475], ["Ga", "4e", 0.5, 0.2498, 0.2598], ["Ga", "8f", 0.259, 0.2473, 0.0092]]}}, "notes_on_the_results": {"notes": ["DFT reaches this structure both by itself and after a learned potential has taken the relaxation's first steps. No distortion of lower symmetry was looked for, except any that an order of spins or orbitals brings, so the crystal may be unstable against one.", "The crystal's relaxation moved far from the starting structure.", "No moments survive from a start with parallel spins."]}, "run_times": {"relaxation_and_ground_state": ["The learned potential PET-MAD, first guess at the structure, which DFT may not use (16 atoms): 20 s on 4 vCPUs (AMD EPYC).", "r²SCAN single point, 4 runs (16 atoms): from 24 s (108 k-points, light settings) to 33 s (32 k-points, spin-polarised) on 4 vCPUs (Intel Xeon), summing to 1.9 min.", "r²SCAN single point, 4 runs (16 atoms): from 16 s (128 k-points, spin-polarised, light settings) to 29 s (300 k-points) on 16 vCPUs, summing to 89 s.", "r²SCAN relaxation, 5 runs (16 atoms): from 13 s (60 k-points, 8 steps) to 3.9 min (810 k-points, 13 steps) on 16 vCPUs, summing to 6.1 min.", "r²SCAN single point with band energies (16 atoms, 144 k-points, bands at 172 k-points): 60 s on 16 vCPUs (Intel Xeon).", "Together these used 2.4 vCPU-hours."]}}